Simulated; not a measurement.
{"formula": "MgS", "space_group": "R3m", "property": "point defect", "of": {"defect": "Sc on Mg's site", "site": ["Mg", "3a", 0, 0, 0.2217]}, "method": {"name": "r²SCAN supercell at one k-point, searched from several starting structures in PBEsol, corrected for its size, and set against HSE06's band edges", "program": "VASP 6.6.1, with our DFT code for the band edges and the permittivity, and pydefect 0.10.1 for the correction"}, "notes": ["Aligned by the mean electrostatic potential, HSE06's valence-band top lies 0.44 eV below r²SCAN's, and its conduction-band bottom 0.04 eV below r²SCAN's, whose gap is 4.13 eV with the supercell's settings. Unless it is said below, a deep level stays put while those edges move, so its depth changes by that edge's shift.", "Where Sc has a partly filled d or f shell, its levels are less sure, since r²SCAN misplaces such a shell.", "The remaining notes are on the crystal's structure and ground state.", "The gap in r²SCAN is typically 20 to 30% too narrow, by our tests."], "caution": "Some of these results are doubtful; see the notes after them.", "values": {"host_band_gap_eV": 4.53, "stable_charges": [1, 0], "further_charges_may_be_stable": true, "transition_levels": [{"charges": "+1/0", "above_valence_band_eV": null, "below_conduction_band_eV": null}], "formation_energy_with_fermi_level_at_valence_band_top_eV": {"+1": -2.19, "0": null}, "formation_energy_with_fermi_level_in_mid_gap_eV": 0.07, "growth_for_these_energies": {"favours_the_defect": "most", "chemical_potentials_from_elements_at_0_K_eV": {"Sc": -1.14, "Mg": -0.2}, "in_equilibrium_with": ["solid ScS (structure by analogy)"]}, "unpaired_electrons": {"+1": 0, "0": 1}}, "structure": {"cell": {"a": 4.019, "c": 29.198}, "sites": [["Mg", "3a", 0, 0, 0], ["Mg", "3a", 0, 0, 0.2217], ["Mg", "3a", 0, 0, 0.4442], ["S", "3a", 0, 0, 0.084], ["S", "3a", 0, 0, 0.306], ["S", "3a", 0, 0, 0.5282]], "relaxed_in": "r²SCAN", "starting_structure": "a calculated one from the Alexandria database"}, "ground_state": {"method": "r²SCAN", "program": "our DFT code", "energy_above_hull_meV_per_atom": 26, "magnetic_order": "none"}, "notes_on_the_results": {"notes": ["Charges from +1 to −3 were calculated, in a supercell of 48 atoms whose images lie 10.6 Å apart. There, at one mean-value k-point, away from Γ, VASP relaxed 23 defect structures with PBEsol, and then, with r²SCAN, the best at each charge that the defect held. A relaxation stops, often at its first step in the second functional, once it is predicted to gain under 4 meV more in the first or 8 meV in the second, and that gain is counted. One that runs out of steps may have up to 50 meV left. The size correction (after Kumagai and Oba) uses a static permittivity of 6.2 to 6.5 by axis. Of three sites it is on the one that is lowest at a charge of +1, by 0.03 and 0.06 eV in PBEsol. Its other charges were started only there, and on another site its levels may differ.", "It isn't known whether the defect can turn negative.", "At a charge of +1, it has 4 S at 2.45 Å, where Mg had 4 S at 2.45 Å. At a charge of 0 the defect has the localised electron. 94% of its orbital is on one Sc. The Sc's 4 bonds to S, of 2.45 Å, lengthen by 0.12 Å.", "The following capture's numbers are only for information, and aren't settled, since the energy of one of its two charges isn't. At a charge of 0 the defect can capture a hole from the valence-band top, which frees 2.87 eV. The atoms then move, by 1.7 amu^½ Å in mass-weighted distance, and give 0.58 eV to phonons, so the emission peaks at 2.28 eV. Of that relaxation, 0.20 eV is the correction for the cell's size, mostly for the ions' polarisation beyond it. The motion and its forces are only those within the cell. By the forces that set off that motion, the phonons' mean energy is 41 meV, and so the Huang–Rhys factor is 14. That makes the band 0.36 eV wide at half its height in the cold, and 0.45 eV at 300 K. The two states' parabolas cross 2.2 eV up, which is the classical barrier to capture without light. Any error in HSE06's gap passes into these energies.", "At a charge of 0 the electron settles deeply on Sc, whose empty d levels r²SCAN may put far too low, so that charge's energy and levels aren't settled.", "These numbers aren't settled, and are only for information. With the Fermi level at the valence-band top, the formation energy came out at 0.68 eV at a charge of 0. A localised carrier's energy is from an orbital of the distorted cell without it, and moves with its band edge from r²SCAN to HSE06. Counted from the valence-band top, the runs put the level (+1/0) at 2.87 eV.", "With the Fermi level at the valence-band top, the formation energy is 6.24 eV at a charge of −1, 11.52 eV at −2 and 17.21 eV at −3. By these runs those charges are never stable, and in a larger cell the defect may not keep them.", "With the Fermi level less than 2.19 eV above the valence-band top its energy is below zero, so it would form until it had pushed the Fermi level back.", "Only the nearest neighbours are listed, so longer bonds may be left out. HSE06 often makes so wide a gap too narrow, by a few tenths of an eV or, in the widest, by over 2 eV, so levels may lie further from one edge or both than is given, and one just inside the true gap may be missed. The edges' error also passes into the formation energies of charged states, and of those with a shallow or localised carrier.", "The remaining notes are on the crystal's structure and ground state.", "The crystal lies 26 meV per atom above another structure of this formula, a measured one (COD 9008672) in space group Fm-3m."], "on_the_method": {"known_error": "Twenty donors' levels were 0.15 eV from measured ones on average, but the seven deeper than 0.1 eV were 0.4 off and the worst 1.4; formation energies were 0.5 eV off for Schottky and Frenkel pairs, nearly all in halides, and a like calculation of neutral oxygen vacancies was 0.8 eV off."}}, "run_times": {"this_property": ["Our DFT code, r²SCAN single point (6 atoms, 100 k-points): 4 s on 4 vCPUs (AMD EPYC).", "Our DFT code, HSE06 single point with band energies (6 atoms, 49 k-points, bands at 1 k-point): 17 s on 16 vCPUs (AMD EPYC).", "Our DFT code, r²SCAN single point with band energies (6 atoms, 147 k-points, bands at 4 k-points): 5 s on 4 vCPUs (AMD EPYC).", "Our DFT code, r²SCAN DFPT Γ-point phonons, permittivity and Born charges with their ground state (6 atoms, 100 k-points, further k-points of its own for the field's response): 11 s on 16 vCPUs (AMD EPYC).", "pydefect, finite-size charge corrections, 31 runs: 2 to 3 s each on 4 vCPUs (AMD EPYC), summing to 71 s.", "Its runs, timed or not, include those on the perfect crystal, and any on an element, but not those behind its hull of competing phases."]}}